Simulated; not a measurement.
{"formula": "Bi3Te2S", "space_group": "P-3m1", "property": "relaxed structure and formation energy", "method": {"name": "r²SCAN+rVV10", "program": "dft", "known_error": "On layered crystals in our tests, it missed measured formation enthalpies by 0.08 eV per atom and volumes by 1.9% on average. Its competing phases and elements may have used any of our builds. Put on one zero, their energies agreed within 0.13 meV per atom in nine of ten, but about one magnetic run in fifty ended in another state."}, "notes": ["A learned potential took the relaxation's first steps, and DFT finished it. No distortion of lower symmetry was looked for, except any that an order of spins or orbitals brings, so the crystal may be unstable against one.", "The hull is built from a list of measured and predicted phases of these elements, in the same method. Most of those were relaxed by a learned potential and then loosely by DFT, which in a few left the potential's cell as it was.", "Without spin–orbit coupling, which lowers free atoms of Tl, Pb, Bi and Po, the cohesive energy is too high.", "A label such as Bi1 counts that element's sites, in the structure's order.", "A crystal with this formula and space group has been made, but this one began from another, predicted structure, and needn't have the same arrangement of atoms.", "The formation energy is relative to rhombohedral Bi, trigonal Te and orthorhombic S₈."], "caution": "Some of these results are doubtful; see the notes after them.", "structure": {"cell": {"a": 4.303, "c": 24.267}, "sites": [["Bi", "2c", 0, 0, 0.136], ["Bi", "2d", "1/3", "2/3", 0.2761], ["Bi", "2d", "1/3", "2/3", 0.5351], ["Te", "2c", 0, 0, 0.3488], ["Te", "2d", "1/3", "2/3", 0.0639], ["S", "2d", "1/3", "2/3", 0.7934]], "relaxed_in": "r²SCAN+rVV10", "before_relaxation": {"source": "a guess, made by putting other elements into another crystal's structure, and relaxing or resizing it with learned potentials", "space_group": "P-3m1", "cell": {"a": 4.316, "c": 24.689}, "sites": [["Bi", "2c", 0, 0, 0.1407], ["Bi", "2d", "1/3", "2/3", 0.2794], ["Bi", "2d", "1/3", "2/3", 0.5347], ["Te", "2c", 0, 0, 0.3511], ["Te", "2d", "1/3", "2/3", 0.0696], ["S", "2d", "1/3", "2/3", 0.7892]]}}, "values": {"formation_energy_eV_per_atom": -0.278, "energy_above_hull_meV_per_atom": null, "cohesive_energy_eV_per_atom": 2.9, "band_gap_eV": 0.0, "states_at_fermi_level_per_eV_per_atom": 0.03, "unenhanced_sommerfeld_coefficient_mJ_per_K2_per_mol_of_atoms": 0.08, "density_g_per_cm3": 7.8, "volume_Å3_per_atom": 32.43, "magnetic_order": "none", "formation_energy_with_spin_orbit_eV_per_atom": -0.212, "band_gap_with_spin_orbit_eV": 0.0, "states_at_fermi_level_with_spin_orbit_per_eV_per_atom": null, "dimensions_of_bonding": 2, "is_polar": false, "nearest_neighbours_Å": {"Bi–S": 3.0, "Bi–Bi": 3.01, "Bi–Te": 3.04}, "neighbours": {"Bi1": "3 S at 3.02 Å and 3 Te at 3.04 Å", "Bi2": "3 S at 3.00 Å and 3 Te at 3.05 Å", "Bi3": "3 Bi at 3.01 Å and 3 Te at 3.76 Å", "Te1": "6 Bi (3 at 3.05 and 3 at 3.76 Å)", "Te2": "3 Bi at 3.04 Å", "S": "6 Bi (3 at 3.00 and 3 at 3.02 Å)"}, "lowest_mixture_of_other_formulas": null, "energy_above_that_mixture_meV_per_atom": null}, "measured": ["Measured: density 8.13 g/cm³ (sulphotsumoite, calculated from cell, X-ray).", "Measured: density 8.03 g/cm³ (sulphotsumoite, from X-ray cell)."], "notes_on_the_results": {"notes": ["The values with spin–orbit coupling rest on a further run, with no atom moved. All the others leave it out. In our tests on four compounds of Pb, formation energies lay 0.12 eV per atom below measured enthalpies on average without the coupling, and 0.03 below with it. The states vary steeply with energy near the Fermi level, so their average can be far from the density at that level itself.", "The states at the Fermi level are averaged over about 0.1 eV. Its bands overlap so little that this average may be what gives it most of them, so they and the Sommerfeld coefficient are only rough.", "Through its 3 Te and 3 S, Bi1 shares edges with 9 Bi, and corners with 3 Bi (Bi–S–Bi 180°). Through its 3 Te and 3 S, Bi2 shares edges with 12 Bi, and corners with 6 Bi (Bi–S/Te–Bi 167 to 180°). Through its 3 Te, Bi3 shares edges with 3 Bi, and corners with 9 Bi (Bi–Te–Bi 70 to 167°).", "The strongest bonds, judged by their lengths, form layers, and the shortest contact between those is Bi–Te at 3.76 Å.", "Another structure of this formula, one from the Materials Project in space group P-3m1 too but with its atoms arranged differently, lies 49 meV per atom above the crystal.", "No moments survive from a start with parallel spins.", "It has no gap, as the valence and conduction bands overlap, by at least 0.10 eV.", "With spin–orbit coupling it has no gap, as the valence and conduction bands overlap by at least 0.07 eV. Without it there is none, as they overlap by at least 0.10 eV. The two overlaps come from different k-points, so a change in them needn't all be the coupling's.", "Its bands, in r²SCAN+rVV10, touch or overlap only slightly, and that functional can close a real gap."]}, "run_times": {"relaxation_and_ground_state": ["The learned potential PET-MAD, first guess at the structure, which DFT may not use (12 atoms): 13 s on 4 vCPUs (AMD EPYC).", "r²SCAN+rVV10 single point, 2 runs (12 atoms): 12 s (27 k-points, spin-polarised) and 14 s (144 k-points, light settings) on 4 vCPUs (AMD EPYC).", "r²SCAN+rVV10 single point (12 atoms, 144 k-points, spin-polarised, light settings): 10 s on 16 vCPUs (AMD EPYC).", "r²SCAN+rVV10 relaxation, 3 runs (12 atoms): from 9 s (288 k-points, 2 steps) to 15 s (98 k-points, 7 steps) on 16 vCPUs (AMD EPYC), summing to 36 s.", "r²SCAN+rVV10 single point with band energies, 4 runs (12 atoms, 144 k-points): from 7 s (bands at 23 k-points) to 34 s (bands at 232 k-points) on 16 vCPUs (AMD EPYC), summing to 63 s.", "r²SCAN+rVV10 single point with density of states (12 atoms, 98 k-points, 784-point k-mesh for the density of states): 20 s on 16 vCPUs (AMD EPYC).", "r²SCAN+rVV10+SOC single point with density of states (12 atoms, 98 k-points, 784-point k-mesh for the density of states): 3.1 min on 16 vCPUs (AMD EPYC).", "r²SCAN+rVV10+SOC single point with band energies, 2 runs (12 atoms, 98 k-points): 21 s (bands at 9 k-points) and 26 s (with a search for the band edges over many further k-points) on 16 vCPUs (AMD EPYC).", "Together these used 1.7 vCPU-hours."]}}